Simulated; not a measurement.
{"formula": "Ba2ScMoO6", "space_group": "P4_2/mnm", "property": "orbital make-up of the electronic states", "method": {"name": "r²SCAN+U (U = 2.7 eV on Mo), with Löwdin's projections of the states", "program": "our DFT code", "known_error": "In our tests on eleven compounds of Cr to Ni, VASP's U, which acts on other orbitals than our DFT code's, gave the d states 1 to 9 points more of the valence edge, in one made the lowest empty state another band's, and moved the d states' centre up by up to 0.4 eV and the anion's p down by up to 0.6 in the five where those were compared, while another choice of orbitals often changes a share by 10 to 60% of itself."}, "notes": ["Our DFT code projects the states on free atoms' orbitals, made orthogonal by Löwdin's method, and our own script averages over energy, so counts and shares are approximate.", "A shell's centre is the mean energy of the middle 80% of its filled states, over all its element's atoms, and its marks are the means around their 10% and 90% points. Its count includes its share of the bonds, so a formally empty shell has one too.", "What a shell has below the lowest energy that is counted, as in the 2s bands of N, O and F, is left out, so its count can be short.", "Energies are from the valence-band top, and states are counted down to −12 eV, or −17 for Ba 5p. A shell may have gaps between its marks, so its centre is a mean and needn't be a level. Weight in a distant band can pull a mark far out, and the centre too.", "The U lowers the filled states of the shell that it acts on and raises the empty ones, so these figures depend on its size.", "The shares of the highest filled and the lowest empty state are means over any states that are degenerate with them. Those within 0.3 eV can differ, since a flatter band nearby can outweigh that state.", "The rest of the states lies in shells that aren't named, such as most elements' outer s, or in no orbital, as between the atoms. Most metals' empty p shells aren't projected on, so their neighbours' counts and shares take in part of that weight.", "The empty d shell of Ba is projected on for the shares, and not for the counts.", "The d shells of Ba and Sc are wide enough to take in part of the neighbours' states, so their weight in the filled states can be too high.", "These states are calculated without spin–orbit coupling, which would split Ba 5p.", "The remaining notes are on the crystal's structure and ground state.", "The gap in r²SCAN+U may be too narrow, but a U on Mo or W can also open a gap in a crystal that is really a metal.", "r²SCAN+U can choose the wrong magnetic order, or give one to a crystal that really has none.", "A U can give moments to a compound with one d electron that really has none, as it does the metal SrVO₃, and VO₂, whose ions really pair."], "caution": "The crystal's structure or ground state is in some doubt; see the notes after the results.", "values": {"filled_shells": {"Ba 5p": {"electrons_per_atom": 5.9, "centre_eV": -11.93, "lower_mark_eV": -12.2, "upper_mark_eV": -10.6}, "Sc 3d": {"electrons_per_atom": 1.2, "centre_eV": -3.93, "lower_mark_eV": -5.7, "upper_mark_eV": -2.2}, "Mo 4d": {"electrons_per_atom": 3.5, "centre_eV": -4.87, "lower_mark_eV": -6.1, "upper_mark_eV": -1.1}, "O 2p": {"electrons_per_atom": 5.0, "centre_eV": -3.46, "lower_mark_eV": -5.5, "upper_mark_eV": -2.0}}, "shares_within_0.3_eV_of_the_valence_band_top_percent": {"Mo 4d": 45, "O 2p": 44, "Ba 5d": 4, "Sc 3d": 4, "the rest": 3}, "shares_within_0.3_eV_of_the_conduction_band_bottom_percent": {"Mo 4d": 61, "Sc 3d": 16, "O 2p": 16, "Ba 5d": 5, "the rest": 2}, "shares_of_the_highest_filled_state_percent": {"O 2p": 51, "Mo 4d": 41, "Sc 3d": 3, "Ba 5d": 1, "the rest": 3}, "shares_of_the_lowest_empty_state_percent": {"Mo 4d": 67, "Sc 3d": 16, "O 2p": 10, "Ba 5d": 5, "the rest": 2}, "other_spins_edge_below_the_valence_band_top_eV": 1.54, "other_spins_edge_above_the_conduction_band_bottom_eV": 0.53, "top_and_bottom_have_opposite_spins": false}, "structure": {"cell": {"a": 5.781, "c": 8.243}, "sites": [["Ba", "4d", 0, 0.5, 0.25], ["Sc", "2a", 0, 0, 0], ["Mo", "2b", 0, 0, 0.5], ["O", "4e", 0, 0, 0.2551], ["O", "4f", 0.254, 0.254, 0], ["O", "4g", 0.2651, 0.7349, 0]], "relaxed_in": "r²SCAN+U (U = 2.7 eV on Mo)", "starting_structure": "a guess, made by putting other elements into a known structure and scaling its cell"}, "ground_state": {"method": "r²SCAN+U", "program": "our DFT code", "energy_above_hull_meV_per_atom": 0, "magnetic_order": "ferromagnetic"}, "notes_on_the_results": {"notes": ["The highest energy at which Ba 5p holds most of the states is −11.65 eV, and the next band begins 5.05 eV above that.", "The remaining notes are on the crystal's structure and ground state.", "The crystal's structure is within 0.1 Å of space group Fm-3m.", "The crystal's relaxation began in space group P2_1/c with 20 atoms in the primitive cell, and ended within 0.03 Å of the higher symmetry of space group P4_2/mnm.", "The electrons with a U may settle in several states, and this is the lowest that a search found in this cell."]}, "run_times": {"this_property": ["Our DFT code, r²SCAN+U single point with density of states, 2 runs (20 atoms, 100 k-points, 700-point k-mesh for the density of states, spin-polarised): 2.8 to 3.6 min each on 16 vCPUs (Intel Xeon).", "Of these, the runs added for the analysis of the shells (methods run: r²SCAN+U) used 45 vCPU-minutes.", "Of these, the runs added for the analysis of the band edges (methods run: r²SCAN+U) used 58 vCPU-minutes.", "A calculation may also rest on runs that weren't added for it."]}}